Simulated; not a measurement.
{"formula": "HoWB4", "space_group": "Pbam", "property": "orbital make-up of the electronic states", "method": {"name": "r²SCAN, with Löwdin's projections of the states", "program": "our DFT code", "known_error": "In our tests on 61 crystals, our DFT code and VASP agreed within 0.05 eV on a centre and 1 point on a share nine times in ten, but another choice of orbitals often changes a share by 10 to 60% of itself, and typically moves a centre by 0.1 eV, or by 0.3 for an early metal's d and 0.7 for a metal's p."}, "notes": ["Our DFT code projects the states on free atoms' orbitals, made orthogonal by Löwdin's method, and our own script averages over energy, so counts and shares are approximate.", "A shell's centre is the mean energy of the middle 80% of its filled states, over all its element's atoms, and its marks are the means around their 10% and 90% points. Its count includes its share of the bonds, so a formally empty shell has one too.", "Energies are from the valence-band top, and states are counted down to −17 eV. A shell may have gaps between its marks, so its centre is a mean and needn't be a level. Weight in a distant band can pull a mark far out, and the centre too.", "The shares of the highest filled and the lowest empty state are means over any states that are degenerate with them. Those within 0.3 eV can differ, since a flatter band nearby can outweigh that state.", "The rest of the states lies in shells that aren't named, such as most elements' outer s, or in no orbital, as between the atoms. Most metals' empty p shells aren't projected on, so their neighbours' counts and shares take in part of that weight.", "The d shell of Ho is wide enough to take in part of the neighbours' states, so its weight in the filled states can be too high.", "These states are calculated without spin–orbit coupling, which would split W 5d.", "The remaining notes are on the crystal's structure and ground state.", "Ho is calculated as trivalent, with its 4f electrons held in the core, so their moment and levels are left out. Its PAW file is pslibrary's, regenerated with an added f projector that was set by agreement with VASP.", "In an intermetallic compound, boride, carbide or silicide of a transition metal, the gap in r²SCAN can be too wide as well as too narrow.", "The ground state's values with spin–orbit coupling are our DFT code's without it, plus the changes that VASP finds in r²SCAN, since our DFT code can't add it with our PAW files that hold 4f electrons in the core."], "values": {"filled_shells": {"Ho 5d": {"electrons_per_atom": 2.1, "centre_eV": -3.85, "lower_mark_eV": -9.5, "upper_mark_eV": -1.0}, "W 5d": {"electrons_per_atom": 4.8, "centre_eV": -3.35, "lower_mark_eV": -8.2, "upper_mark_eV": -0.6}, "B 2p": {"electrons_per_atom": 2.5, "centre_eV": -4.51, "lower_mark_eV": -9.3, "upper_mark_eV": -1.7}}, "shares_within_0.3_eV_of_the_valence_band_top_percent": {"W 5d": 69, "B 2p": 20, "Ho 5d": 6, "the rest": 5}, "shares_within_0.3_eV_of_the_conduction_band_bottom_percent": {"W 5d": 35, "Ho 5d": 31, "B 2p": 28, "the rest": 6}, "shares_of_the_highest_filled_state_percent": {"W 5d": 60, "B 2p": 27, "Ho 5d": 5, "the rest": 8}, "shares_of_the_lowest_empty_state_percent": {"Ho 5d": 36, "W 5d": 34, "B 2p": 25, "the rest": 5}}, "structure": {"cell": {"a": 6.009, "b": 11.61, "c": 3.608}, "sites": [["Ho", "4g", 0.1275, 0.1493, 0], ["W", "4g", 0.1303, 0.4159, 0], ["B", "4h", 0.0236, 0.6935, 0.5], ["B", "4h", 0.114, 0.5475, 0.5], ["B", "4h", 0.1335, 0.9681, 0.5], ["B", "4h", 0.213, 0.8136, 0.5]], "relaxed_in": "r²SCAN", "starting_structure": "a calculated one from the Materials Project"}, "ground_state": {"method": "r²SCAN", "program": "our DFT code", "energy_above_hull_meV_per_atom": 0, "magnetic_order_without_4f_moments": "none"}, "run_times": {"this_property": ["Our DFT code, r²SCAN single point with density of states (24 atoms, 120 k-points, 675-point k-mesh for the density of states): 31 s on 16 vCPUs (AMD EPYC)."]}}